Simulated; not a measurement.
{"material": "amorphous Zr₃₂Ge₅Te₆₃ oxide", "nominal_atomic_percent": {"Ge": 1.67, "O": 66.67, "Te": 21.0, "Zr": 10.67}, "how_its_cells_were_made": "The learned potential PET-MAD-S 1.6 cooled 6 melts of about 100 atoms (starting temperature 3500 to 4100 K) at 77 to 89 K/ps, with its pressure corrected to DFT's, to 45% of their starting temperature, and then to 300 K in a few ps. VASP, in r²SCAN+rVV10 without spin, then relaxed each glass's atoms and volume at 0 K. Springs kept the hot anions from pairing. So fast a quench leaves more disorder than a real glass has, and the composition may really crystallise or unmix.", "cell": "Number 3 of 6. One cell's values scatter about the glass's.", "atoms_in_the_cell": {"Ge": 2, "O": 66, "Te": 21, "Zr": 10}, "structure": {"method": "A learned potential's quench, last relaxed in r²SCAN+rVV10 by our DFT code.", "cubic_cell_side_angstrom": 11.554, "positions_angstrom": {"Ge": [[9.19, 4.72, 11.27], [2.6, 6.44, 9.27]], "O": [[1.96, 9.55, 2.25], [9.17, 4.15, 3.85], [4.39, 1.68, 9.4], [1.07, 1.44, 6.61], [2.84, 5.4, 7.8], [7.55, 4.15, 11.01], [6.64, 11.39, 3.38], [4.56, 1.87, 3.21], [9.0, 6.65, 5.03], [6.51, 2.66, 7.85], [4.17, 6.92, 5.54], [11.27, 11.46, 9.17], [0.63, 5.81, 8.74], [1.92, 0.64, 1.53], [6.11, 8.1, 7.9], [10.48, 3.64, 0.15], [6.18, 8.37, 3.42], [2.22, 5.48, 10.73], [6.96, 7.3, 0.61], [4.9, 9.04, 1.15], [8.93, 7.75, 10.19], [4.14, 2.06, 0.49], [11.21, 0.75, 0.39], [3.76, 4.42, 3.91], [10.36, 3.23, 6.48], [9.47, 1.83, 9.14], [1.4, 8.06, 5.47], [2.7, 11.13, 4.35], [4.0, 10.97, 11.06], [11.22, 8.2, 1.29], [2.26, 3.16, 2.42], [10.18, 0.37, 6.27], [9.57, 10.66, 3.8], [0.21, 0.75, 3.82], [1.08, 9.84, 11.09], [8.67, 7.24, 7.53], [8.91, 8.02, 2.7], [3.63, 2.96, 6.63], [11.13, 8.78, 8.65], [6.19, 9.25, 10.28], [8.48, 1.58, 0.38], [2.02, 5.31, 5.49], [6.96, 5.89, 2.93], [7.61, 9.75, 1.28], [0.25, 3.63, 4.21], [0.88, 5.44, 1.56], [5.65, 5.42, 7.55], [11.17, 6.26, 6.65], [7.9, 11.18, 10.04], [5.59, 1.08, 5.53], [1.39, 2.83, 11.49], [9.94, 10.05, 0.04], [9.23, 5.97, 0.96], [11.39, 6.53, 10.91], [7.87, 9.13, 5.51], [9.79, 5.06, 9.65], [2.12, 8.11, 9.3], [0.48, 3.1, 8.86], [11.28, 6.32, 3.78], [5.99, 11.03, 8.08], [6.04, 4.05, 5.4], [3.4, 0.33, 6.87], [6.43, 2.9, 1.62], [4.33, 6.71, 9.74], [2.53, 6.83, 3.19], [8.09, 2.29, 5.6]], "Te": [[7.44, 3.72, 6.64], [5.75, 7.15, 2.02], [3.06, 8.03, 4.51], [10.15, 2.74, 4.65], [0.59, 2.1, 1.47], [11.07, 10.99, 4.9], [11.54, 10.17, 1.11], [7.27, 9.89, 8.78], [6.03, 6.55, 9.01], [6.88, 2.4, 11.46], [6.44, 1.62, 3.98], [2.64, 1.51, 5.61], [11.02, 7.47, 5.21], [1.02, 4.78, 7.09], [5.9, 10.36, 0.3], [3.11, 10.98, 2.55], [1.02, 9.85, 9.14], [3.2, 1.09, 10.71], [1.17, 7.01, 0.59], [7.5, 7.38, 6.04], [4.17, 3.4, 2.13]], "Zr": [[10.21, 6.96, 8.9], [8.87, 8.19, 0.57], [9.65, 0.5, 10.56], [7.8, 9.68, 3.41], [8.92, 5.94, 3.02], [1.59, 4.93, 3.49], [0.41, 4.33, 10.41], [5.1, 1.19, 7.55], [4.2, 4.87, 5.95], [10.95, 1.65, 7.84]]}}, "density": {"method": "The volume that VASP's r²SCAN+rVV10 gave after the learned potential's quench.", "known_error": "It was 4% from the measured density (root mean square) in 45 oxide glasses and dense films.", "g_per_cm3": 5.16}, "thermal_conductivity": {"method": "Calculated by the harmonic theory of Allen and Feldman, in r²SCAN+rVV10 without spin, by our plane-wave PAW DFT code. That relaxed the cell's atoms again at its volume, to 0.003 eV/Å, and found its force constants by perturbation theory, at 500 eV and Γ. They were interpolated to 4×4×4 wavevectors, with the long-ranged forces of the Born charges. A mode's diffusivity sums its couplings to the others by the heat flux, and we gave that sum's delta function a Gaussian's standard deviation of 0.98 meV, which is four spacings of the lower half of the modes. The modes have Bose–Einstein statistics, and the structure is frozen at every temperature. Anharmonicity, the long free paths of sound waves, any electrons' heat and a film's interfaces are left out.", "known_error": "It usually reads low, and it failed its check on films. For about 55 bulk oxide glasses at room temperature, it gave a median 0.8 of the measured value, and 0.65 to 1.1 for eight in ten. About a quarter of those were measured as diffusivities, which we multiplied by our own heat capacities. For 19 oxide and nitride films the median was 0.8 too, but that range was 0.5 to 1.6, and it predicted the changes between one laboratory's films no better than assuming none. In–Zn and In–Ga–Zn oxides read 0.45 to 0.75, and no oxide of Hf or Zr could be checked. Other temperatures are nearly unchecked, and the cold values can be much lower still, as Si₃N₄'s was at 100 K.", "at_300_k_w_per_m_k": 0.549, "along_x_y_and_z_at_300_k_w_per_m_k": [0.545, 0.536, 0.565], "by_temperature_w_per_m_k": {"100 K": 0.3, "150 K": 0.398, "200 K": 0.465, "250 K": 0.513, "300 K": 0.549, "400 K": 0.594, "500 K": 0.619, "600 K": 0.635}}, "dielectric_response": {"method": "Perturbation theory in r²SCAN+rVV10 by our DFT code, on a shifted 2×2×2 mesh, with the ions' part from the harmonic modes at Γ. One soft mode can dominate that part in a cell.", "known_error": "These weren't themselves checked against measurements. In 356 oxide cells both constants were a median 2% above those of a method in VASP, whose static constant erred by about 25% against measured oxides. That one was 1.6 to 1.8 times too high for five of nine films with much La or Zr, and only 0.4 to 0.6 of the four highest measured constants, those of Nb₂O₅, SrTa₂O₆, LaLuO₃ and a bismuth borate.", "electronic_dielectric_constant": 4.22, "static_dielectric_constant": 21.0, "mean_born_charges_e": {"Ge": 3.85, "O": -2.25, "Te": 4.13, "Zr": 5.43}}, "run_times": ["r²SCAN+rVV10 relaxation, perturbation theory with a field and Allen–Feldman sums in our DFT code (99 atoms): 661 s on 16 vCPUs (AMD EPYC)."]}